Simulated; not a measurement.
{"formula": "TbZrSb", "space_group": "I4/mmm", "property": "plasma frequency and Fermi velocity", "method": {"name": "r²SCAN+rVV10", "program": "Our DFT code and BoltzTraP2 26.3.1", "known_error": "In our tests on 28 metals, its plasma frequencies missed the measured ones by 13% in the median and were mostly too high, most of all in the magnets Fe and FeSn, at 1.7 and 2.6 times the measured."}, "notes": ["BoltzTraP2 interpolated the bands from 335 irreducible k-points. The sums over the Fermi surface are at 300 K, without spin–orbit coupling. The plasma frequency is Drude's, unscreened. All electrons are taken to have one mean free path λ, which isn't calculated. Correlations that make electrons heavier are left out.", "The remaining notes are on the crystal's structure and ground state.", "Tb is calculated as trivalent, with its 4f electrons held in the core, so their moment and levels are left out. Its PAW file is pslibrary's, regenerated with an added f projector that was set by agreement with VASP.", "The ground state's values with spin–orbit coupling are our DFT code's without it, plus the changes that VASP finds in r²SCAN, since our DFT code can't add it with our PAW files that hold 4f electrons in the core."], "values": {"plasma_frequency_eV": 3.18, "rms_fermi_velocity_1e5_m_per_s": 3.24, "resistivity_times_mean_free_path_1e-16_ohm_m2": 17.4, "lowest_plasma_frequency_eV": 2.63, "highest_plasma_frequency_eV": 3.42, "resistivity_times_mean_free_path_along_best_axis_1e-16_ohm_m2": 15.2, "resistivity_times_mean_free_path_along_worst_axis_1e-16_ohm_m2": 24.7}, "structure": {"cell": {"a": 4.258, "c": 16.629}, "sites": [["Tb", "4e", 0, 0, 0.177], ["Zr", "4c", 0, 0.5, 0], ["Sb", "4e", 0, 0, 0.3675]], "relaxed_in": "r²SCAN+rVV10", "starting_structure": "a calculated one from the Materials Project"}, "ground_state": {"method": "r²SCAN+rVV10", "program": "our DFT code", "energy_above_hull_meV_per_atom": 0, "magnetic_order_without_4f_moments": "none"}, "notes_on_the_results": {"notes": ["The plasma frequency is 3.42 eV in the ab plane and 2.63 along c, with a root mean square of 3.18. On their own k-mesh, these sums have 0.92 states per eV and atom at the Fermi level.", "The resistivity times λ is 15.2 × 10⁻¹⁶ Ω m² in the ab plane and 24.7 along c, with a harmonic mean of 17.4."]}, "run_times": {"this_property": ["Our DFT code, r²SCAN+rVV10 single point with band energies (6 atoms, 400 k-points, bands at 60 k-points): 11 s on 4 vCPUs (AMD EPYC).", "Our DFT code, r²SCAN+rVV10 single point with band energies, 4 runs (6 atoms, 400 k-points): from 8 s (bands at 157 k-points) to 13 s (bands at 320 k-points) on 16 vCPUs (AMD EPYC), summing to 39 s.", "BoltzTraP2, band interpolation and Boltzmann transport, 3 runs (6 atoms, 5 bands): from 2 s (60 irreducible k-points) to 3 s (335 irreducible k-points) on 4 vCPUs (AMD EPYC), summing to 7 s.", "Together these used 12 vCPU-minutes."]}}